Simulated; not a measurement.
{"material": "amorphous SiO₂/largely crystalline HfO₂ with an oxide layer of 75% Tb and 25% Ti", "family": "dipole layers between amorphous silica and largely crystalline hafnia", "design": {"dopant": "Ti", "codopant": "Tb", "share": 75}, "added_cations_1e14_per_cm2": {"Tb": 5.44, "Ti": 1.81}, "method": "Learned potentials made this structure. NEP89 quenched the two films, and PET-MAD relaxed them, and then, with every mass set to 25 u, melted the middle of the stack at 5000 K, held it at 3200 K for 4.5 ps, cooled it to 1400 K in 9 ps and then to 100 K, and relaxed it. r²SCAN in our DFT code at 500 eV (PAW, Γ point, dipole correction) then relaxed it for up to 12 steps, towards 0.12 eV/Å. Atoms tagged 0 stayed where the potentials put them, and those tagged 2 moved as one body. The undoped stacks' and crystalline oxides' values were calculated beforehand in our DFT code, with the same PAW files. A threshold shift is the vacuum step of a blank, which is the same stack with a layer of HfO₂, less this stack's. The learned potential is poor for open 4f shells, so it melted Y in place of Tb, and only the DFT relaxation tells the two apart. There Tb is trivalent, with its 4f electrons held in the core, so their levels are left out of the gap.", "check_against_measurements": "This method missed its check: for six elements, differences between mean shifts were 0.32 V off, where 0.25 was allowed and predicting no change gives 0.44. That supports a large change's direction, and not its size. The other quantities are unchecked. No measured shift was compared for Tb. Measured with Ti alone, in other stacks: about +0.25 V for 1 nm of its oxide (Maeng et al., Applied Physics Letters 96, 082905, 2010).", "limits": "There is no silicon channel, gate metal or fixed charge, and the layer was put at the interface by hand. The potentials have no explicit long-range electrostatics. PET-MAD's energies favour large dipoles more than r²SCAN's do, so it probably exaggerates differences between layers. The slab's free faces can set its gap. The melt's height is fixed by an assumed volume for each oxide, which the added thickness mostly repeats.", "note": "This is one small glass. Its step scatters from glass to glass by 0.6 to 1.2 V, depending on the layer, so only the mean of many is a prediction. A state's shares are as our DFT code divides it among the atoms, and another division would give other shares.", "caution": "Some of these results are doubtful; see the notes after them.", "zero_of_the_shifts": "The blank only adds HfO₂ to HfO₂, which should shift nothing, yet its vacuum step lies 0.26 ± 0.05 V from that of the stack with no layer, for an unknown cause. So the zero of these shifts is unsure by about that much, and those from the blank were mostly more negative than the measured ones. This layer's mean shift is negative from the blank and positive from the stack with no layer, so the calculation doesn't show which way it moves a threshold.", "threshold_shift_of_all_cells_V": {"mean": -0.257, "standard_error": 0.068, "cells": 128, "mean_from_the_stack_with_no_layer": 0.008}, "r2SCAN": {"vacuum_step_hafnia_less_silica_eV": -2.369, "slab_gap_eV": 3.519, "highest_filled_state_shares": {"O": 0.94, "Si": 0.03, "Hf": 0.0, "Tb": 0.03, "Ti": 0.0}, "lowest_empty_state_shares": {"O": 0.19, "Si": 0.01, "Hf": 0.03, "Tb": 0.01, "Ti": 0.76}, "threshold_shift_V": 0.528, "largest_force_left_eV_per_angstrom": 0.102, "dopants": {"Tb": {"effective_coordination_number": 5.25, "oxygen_bond_angstrom": 2.277, "share_of_its_oxygens_on_Si": 0.59, "share_of_its_oxygens_on_Hf": 0.37}, "Ti": {"effective_coordination_number": 4.16, "oxygen_bond_angstrom": 1.841, "share_of_its_oxygens_on_Si": 0.22, "share_of_its_oxygens_on_Hf": 0.44}}, "Si_O_Si_bridges": 41, "oxygens_on_one_Si": 15, "O_O_bonds": 0}, "structure_from_the_learned_potentials": {"cell_angstrom": [10.5, 10.5, 29.0], "elements": "O Si O Si O O Si Si O Si O Si O O O O Si O O O O Si Si O O O Si O O O O O Si O O O O Si O O O O Si O O Si Si Si O O O Si O O Si O O O O O O Si Si O O O O O Si Si Si Si O Hf O O Hf O O O Hf Hf O O O Hf O Hf O Hf O O Hf O O O O Hf O O O O O Hf Hf O O Hf Hf O O Hf Hf O Hf O O Hf O O O O O O O O Hf O Hf O Hf O O O O O O Hf O O O Hf Hf Hf O Tb O Tb O O Tb O O Ti O Tb O Ti O Tb O O Tb O O", "tags": "001110000111110001010111100110010101011101101011111100110110000000000011112222222112121111212222121111112121222222222121111222211122121211112111111111111111111111111", "positions_angstrom": [[10.264, 2.8, 5.282], [2.263, 7.018, 6.826], [4.524, 3.696, 10.463], [2.219, 10.383, 16.524], [4.267, 8.369, 10.269], [3.798, 2.827, 8.071], [10.419, 5.594, 7.322], [8.931, 3.667, 5.791], [3.517, 6.931, 5.823], [4.84, 5.27, 10.712], [6.851, 1.688, 9.535], [3.73, 2.518, 9.674], [2.242, 2.376, 10.319], [6.318, 9.984, 10.84], [2.628, 7.058, 8.407], [5.298, 7.05, 7.647], [6.586, 6.3, 8.239], [7.435, 7.741, 16.083], [7.691, 7.498, 8.304], [8.958, 6.509, 10.516], [1.378, 5.684, 6.643], [1.422, 1.527, 11.442], [2.934, 10.205, 13.459], [7.314, 3.978, 10.927], [0.757, 0.199, 10.817], [4.754, 1.205, 6.13], [3.985, 2.627, 6.467], [9.231, 2.469, 9.782], [1.126, 1.19, 16.244], [5.816, 10.239, 8.1], [1.142, 0.468, 5.912], [5.444, 5.689, 12.173], [9.658, 3.0, 8.352], [8.051, 6.709, 13.038], [2.437, 2.69, 5.918], [4.245, 7.764, 20.058], [10.167, 6.987, 8.098], [9.331, 6.303, 12.106], [3.375, 6.016, 10.598], [1.002, 9.239, 16.82], [7.506, 3.908, 5.004], [1.644, 8.272, 10.358], [7.809, 2.498, 10.586], [3.308, 9.922, 7.222], [0.272, 2.401, 12.137], [5.055, 7.336, 6.06], [0.669, 9.446, 9.808], [9.092, 7.481, 9.206], [5.982, 5.88, 9.689], [7.837, 1.787, 12.038], [9.617, 8.915, 9.736], [0.697, 7.933, 13.688], [1.452, 8.335, 6.318], [1.031, 9.946, 8.319], [3.006, 7.469, 9.914], [4.418, 1.078, 9.986], [5.306, 8.948, 5.836], [9.898, 8.797, 14.166], [9.567, 4.712, 12.564], [5.923, 6.235, 5.194], [10.247, 4.506, 8.504], [1.723, 9.815, 6.897], [6.281, 4.722, 5.766], [6.855, 5.044, 7.255], [4.933, 3.802, 5.838], [8.547, 2.899, 7.174], [9.44, 5.187, 6.101], [0.447, 2.175, 7.767], [0.943, 2.064, 6.197], [4.836, 10.209, 6.795], [5.869, 0.404, 9.585], [10.427, 3.467, 13.327], [5.481, 5.173, 18.124], [0.285, 9.262, 18.743], [0.62, 6.392, 23.932], [0.615, 8.834, 23.994], [9.369, 2.446, 23.571], [2.365, 6.441, 21.973], [4.115, 6.391, 23.931], [2.366, 1.194, 21.989], [2.366, 7.687, 23.562], [3.701, 4.036, 18.297], [9.19, 0.131, 18.208], [9.366, 9.166, 22.18], [6.007, 7.804, 18.236], [5.868, 2.446, 23.571], [4.162, 0.013, 20.31], [6.027, 1.272, 19.865], [6.991, 9.258, 13.42], [2.33, 6.907, 19.996], [5.863, 6.445, 21.973], [2.286, 8.608, 18.9], [0.619, 5.029, 22.455], [2.366, 3.912, 22.174], [7.617, 8.834, 23.996], [0.617, 3.591, 23.99], [7.655, 10.495, 20.375], [9.366, 7.69, 23.564], [7.51, 2.536, 19.834], [8.18, 10.098, 15.837], [7.574, 5.706, 20.266], [6.711, 4.808, 15.381], [2.823, 0.505, 18.007], [9.395, 6.478, 19.776], [4.117, 10.281, 22.472], [0.664, 0.306, 20.114], [9.369, 6.442, 21.977], [0.613, 4.223, 18.394], [7.618, 10.282, 22.474], [5.868, 3.917, 22.176], [7.618, 1.149, 23.948], [2.367, 2.444, 23.572], [0.617, 10.281, 22.472], [9.37, 3.912, 22.172], [7.62, 5.028, 22.453], [0.62, 1.147, 23.948], [4.115, 8.832, 23.992], [9.121, 1.418, 19.827], [4.118, 1.146, 23.947], [4.399, 9.746, 12.999], [4.434, 2.433, 19.373], [9.785, 5.634, 18.048], [1.989, 3.898, 16.973], [5.868, 9.17, 22.184], [7.62, 3.591, 23.986], [5.867, 1.198, 21.989], [5.866, 7.688, 23.562], [2.43, 5.849, 18.32], [4.269, 9.234, 18.576], [2.071, 3.178, 19.458], [4.116, 5.028, 22.455], [2.366, 9.167, 22.181], [8.958, 8.182, 18.653], [9.368, 1.193, 21.991], [0.433, 7.811, 20.176], [7.615, 6.394, 23.926], [2.975, 0.303, 15.015], [2.595, 1.343, 19.827], [0.57, 5.244, 20.295], [5.979, 10.438, 18.258], [4.116, 3.589, 23.988], [6.02, 6.314, 16.504], [7.586, 9.272, 17.618], [5.685, 6.337, 19.818], [4.315, 6.555, 15.796], [2.482, 2.672, 15.263], [2.471, 1.061, 12.645], [5.603, 8.117, 11.872], [9.948, 2.634, 18.391], [7.31, 2.215, 16.681], [6.225, 0.694, 12.81], [1.191, 6.93, 14.811], [1.333, 3.857, 13.988], [6.104, 3.082, 15.788], [4.064, 5.182, 20.301], [2.386, 7.199, 16.465], [1.872, 9.008, 13.336], [8.169, 8.658, 14.586], [3.518, 9.112, 16.691], [7.159, 4.391, 12.996], [0.187, 7.128, 12.377], [5.896, 2.546, 14.054], [9.38, 1.564, 16.242], [9.405, 2.867, 14.445], [4.399, 3.129, 16.555]]}, "structure_after_r2SCAN": {"cell_angstrom": [10.5, 10.5, 29.0], "elements": "O Si O Si O O Si Si O Si O Si O O O O Si O O O O Si Si O O O Si O O O O O Si O O O O Si O O O O Si O O Si Si Si O O O Si O O Si O O O O O O Si Si O O O O O Si Si Si Si O Hf O O Hf O O O Hf Hf O O O Hf O Hf O Hf O O Hf O O O O Hf O O O O O Hf Hf O O Hf Hf O O Hf Hf O Hf O O Hf O O O O O O O O Hf O Hf O Hf O O O O O O Hf O O O Hf Hf Hf O Tb O Tb O O Tb O O Ti O Tb O Ti O Tb O O Tb O O", "tags": "001110000111110001010111100110010101011101101011111100110110000000000011112222222112121111212222121111112121222222222121111222211122121211112111111111111111111111111", "positions_angstrom": [[10.264, 2.8, 5.282], [2.263, 7.018, 6.826], [4.388, 3.846, 10.41], [2.218, 10.385, 16.255], [4.213, 8.702, 9.971], [3.798, 2.827, 8.071], [10.419, 5.594, 7.322], [8.931, 3.667, 5.791], [3.517, 6.931, 5.823], [4.926, 5.318, 10.767], [6.852, 1.7, 9.408], [3.711, 2.569, 9.665], [2.213, 2.396, 10.271], [6.364, 10.021, 10.785], [2.628, 7.058, 8.407], [5.298, 7.05, 7.647], [6.586, 6.3, 8.239], [7.425, 7.645, 15.827], [7.691, 7.498, 8.304], [8.917, 6.544, 10.504], [1.378, 5.684, 6.643], [1.386, 1.539, 11.372], [2.968, 10.215, 13.322], [7.277, 4.022, 10.73], [0.707, 0.212, 10.792], [4.754, 1.205, 6.13], [3.985, 2.627, 6.467], [9.235, 2.44, 9.77], [1.157, 1.19, 15.889], [5.816, 10.239, 8.1], [1.142, 0.468, 5.912], [5.575, 5.592, 12.22], [9.658, 3.0, 8.352], [8.316, 6.748, 13.137], [2.437, 2.69, 5.918], [4.187, 7.715, 19.771], [10.167, 6.987, 8.098], [9.438, 6.307, 12.032], [3.638, 6.397, 10.765], [0.964, 9.285, 16.53], [7.506, 3.908, 5.004], [1.644, 8.32, 10.346], [7.761, 2.532, 10.456], [3.308, 9.922, 7.222], [0.236, 2.39, 12.072], [5.055, 7.336, 6.06], [0.64, 9.462, 9.79], [9.084, 7.495, 9.184], [6.008, 6.014, 9.735], [7.73, 1.914, 11.961], [9.597, 8.927, 9.725], [0.634, 8.021, 13.538], [1.452, 8.335, 6.318], [1.031, 9.946, 8.319], [3.038, 7.649, 9.833], [4.457, 1.176, 10.039], [5.306, 8.948, 5.836], [9.851, 9.006, 13.733], [9.586, 4.703, 12.366], [5.923, 6.235, 5.194], [10.247, 4.506, 8.504], [1.723, 9.815, 6.897], [6.281, 4.722, 5.766], [6.855, 5.044, 7.255], [4.933, 3.802, 5.838], [8.547, 2.899, 7.174], [9.44, 5.187, 6.101], [0.447, 2.175, 7.767], [0.943, 2.064, 6.197], [4.836, 10.209, 6.795], [5.851, 0.44, 9.555], [10.395, 3.499, 13.208], [5.424, 5.147, 17.837], [0.245, 9.209, 18.441], [0.581, 6.35, 23.63], [0.575, 8.792, 23.692], [9.33, 2.404, 23.269], [2.326, 6.399, 21.671], [4.076, 6.349, 23.628], [2.327, 1.152, 21.687], [2.326, 7.645, 23.26], [3.67, 3.983, 18.056], [9.144, 0.066, 17.915], [9.327, 9.124, 21.878], [5.943, 7.757, 17.934], [5.829, 2.404, 23.269], [4.122, -0.046, 20.021], [5.994, 1.208, 19.554], [6.894, 8.992, 13.219], [2.28, 6.846, 19.694], [5.824, 6.403, 21.671], [2.236, 8.499, 18.549], [0.58, 4.987, 22.153], [2.327, 3.87, 21.872], [7.578, 8.792, 23.693], [0.578, 3.549, 23.688], [7.615, 10.434, 20.086], [9.327, 7.648, 23.262], [7.478, 2.467, 19.527], [8.122, 10.018, 15.52], [7.535, 5.675, 19.962], [6.695, 4.72, 15.202], [2.771, 0.472, 17.75], [9.358, 6.425, 19.446], [4.077, 10.238, 22.169], [0.622, 0.228, 19.838], [9.33, 6.4, 21.674], [0.593, 4.149, 18.097], [7.579, 10.24, 22.172], [5.829, 3.874, 21.874], [7.579, 1.107, 23.646], [2.328, 2.402, 23.27], [0.577, 10.239, 22.17], [9.331, 3.87, 21.87], [7.581, 4.986, 22.151], [0.581, 1.105, 23.646], [4.076, 8.79, 23.69], [9.087, 1.354, 19.52], [4.079, 1.104, 23.645], [4.392, 9.762, 12.772], [4.389, 2.382, 19.145], [9.743, 5.537, 17.752], [1.999, 3.809, 16.715], [5.829, 9.128, 21.882], [7.581, 3.549, 23.684], [5.828, 1.156, 21.687], [5.827, 7.646, 23.26], [2.386, 5.779, 18.033], [4.235, 9.181, 18.291], [2.034, 3.138, 19.207], [4.077, 4.986, 22.153], [2.326, 9.125, 21.879], [8.937, 8.111, 18.312], [9.328, 1.151, 21.688], [0.393, 7.753, 19.874], [7.576, 6.352, 23.624], [3.122, 0.329, 14.848], [2.562, 1.308, 19.553], [0.53, 5.188, 19.998], [5.938, 10.38, 17.961], [4.077, 3.547, 23.686], [5.958, 6.272, 16.208], [7.551, 9.214, 17.271], [5.648, 6.309, 19.51], [4.255, 6.505, 15.476], [2.576, 2.657, 14.963], [2.428, 1.081, 12.581], [5.467, 8.102, 11.582], [9.958, 2.538, 18.105], [7.332, 2.108, 16.506], [6.318, 0.549, 12.82], [0.841, 7.032, 14.762], [1.274, 3.922, 13.879], [6.113, 3.009, 15.658], [4.033, 5.142, 20.013], [2.33, 7.172, 16.207], [1.948, 8.972, 13.333], [8.192, 8.397, 14.234], [3.488, 9.076, 16.423], [7.249, 4.154, 12.902], [0.321, 7.099, 12.232], [5.852, 2.446, 13.948], [9.376, 1.426, 15.935], [9.269, 2.946, 14.246], [4.408, 3.04, 16.381]]}, "notes_on_the_results": {"known_limit": "Where our DFT code holds a lanthanide's 4f shell in the core, it uses pslibrary's PAW files with an added f projector. That projector was set by agreement with VASP, so a repeat in VASP isn't wholly independent. "}, "run_times": ["melt and quench of 2 cells with the learned potential PET-MAD, 64 runs (165 atoms): 2,053 to 5,616 s each on 4 vCPUs (AMD EPYC, Intel Xeon).", "r²SCAN relaxation in our DFT code, 128 runs (165 atoms): 130 to 933 s each on 16 vCPUs (AMD EPYC, Intel Xeon).", "HSE06 single point in our DFT code, 4 runs (165 atoms): 661 to 766 s each on 16 vCPUs (AMD EPYC)."]}